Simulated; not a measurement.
{"title": "Selective deposition: H₂ [hydrogen] on what MoOCl₄ [tetrachlorooxomolybdenum] leaves on AlN(0001), with NH₂ on three in four of the top Al atoms and NH₃ on the rest", "notation": "A star marks what is bound to the surface. Where an atom is called the face's, it may be the fragment's.", "series": [{"series": "Selective deposition: H₂ [hydrogen] on what MoOCl₄ [tetrachlorooxomolybdenum] leaves on each surface", "what_changes": "the surface"}, {"series": "Selective deposition: H₂ [hydrogen] on what each precursor leaves on AlN(0001), with NH₂ on three in four of the top Al atoms and NH₃ on the rest", "what_changes": "the precursor"}, {"series": "Selective deposition: each co-reactant on what MoOCl₄ [tetrachlorooxomolybdenum] leaves on AlN(0001), with NH₂ on three in four of the top Al atoms and NH₃ on the rest", "what_changes": "the co-reactant"}], "method": {"slab": "The slab was cut from the bulk crystal, with 4 bilayers, and H on three in four of the back's N atoms, which fills its bands. The lowest 2 bilayers and those H are held. The best arrangements from annealing with the learned potential PET-MAD-S were at most 0.01 eV lower in DFT. It carries the product of the fastest first reaction that was found, N–H* + MoOCl₄ → N–MoOCl₃* + HCl. For this record DFT relaxed all but the 57 held atoms of the slab's 148 (Al₄₈MoN₆₀H₃₅OCl₃), in a periodic cell of 10.75 by 10.75 Å at 120° (1.00 nm²) that is 30 Å high.", "dft": "Plane-wave PAW DFT, with a cutoff of 540 eV (around which the plane waves fade out), the Γ point alone, Gaussian smearing of 0.01 eV and a dipole correction. Each gas is one molecule in a box, at the same cutoff. Structures were converged on r²SCAN+rVV10's own forces, to 0.03 eV/Å unless a doubt says otherwise, by our optimiser, in which a learned potential only chooses the next point. Each energy is then a single point with a search for lower electronic states, magnetic ones included. The values in HSE06-D3(BJ), optB88-vdW, rev-vdW-DF2 and ωB97M-V are such single points on r²SCAN+rVV10's structures, and not those methods' own minima or saddles.", "search_for_poses": "The bound state is the lowest unreacted one that the searches for reactions met, so only places near the reacting sites were tried.", "search_for_reactions": "The sorts of reaction were chosen by rule, from the molecule's groups and the face's sites. Each was searched with the potential PET-MAD (PET-MAD-S 1.6, learned from r²SCAN without spin), with D3(BJ) added, from many docked starts at a few sites of each kind, by climbing from half-made bonds and by driving them. A second search with a learned potential proposed further paths. DFT followed the likeliest paths of the likeliest sorts, going by their tops and by how firmly their products are held. A product is its own path's, and a lower one may lie at another site. A saddle has a negative curvature in DFT, and was followed down on both sides. No barrier was searched for between the gas, the bound state and a path's own start. A lower path, or another reaction altogether, may exist.", "warnings": "The optimiser's points go through the program's interface for dynamics, which can warn of a trajectory's energy whenever the search jumps to an unrelated structure. A real change of electronic state at a given structure shows against its single point, and is then listed as a doubt.", "states": "All of these are r²SCAN+rVV10's, unless a key names another method. An atom's number is its place in the cell, and a bonded neighbour is any atom within about 1.3 times the sum of the covalent radii, which at a saddle can be a mere contact. Energies count from the surface before the step, with any arriving gas far away. An imaginary wavenumber is from DFT's curvature along a direction that the optimiser's model gave, so its size is a lower limit. A slab's gap and edges are those of the whole thin slab at its k-points, surface states and underside included, so they aren't the material's own. Where a molecule has no bound empty level, its LUMO is a state of its box. The dipole is the whole cell's, and is positive where its positive end is on top. Lists of vibrations hold the other atoms still, and so can give a smaller imaginary one. Positions are those of the molecule and the atoms that hold it, with the vacuum along +z."}, "known_errors": ["This method's transition states missed our check against measurements: r²SCAN+rVV10 put 18 of 19, mostly of small molecules on silicon and metals, lower against the gas than experiments do, and was off by 0.38 eV on average (76% of their mean size, or 3.7 decades in a rate at 250 °C), and rev-vdW-DF2 by 0.30 eV (59%). A second check judged r²SCAN+rVV10's mean errors by pass marks that we fixed beforehand. Its measurements are mostly of small molecules, and its desorptions mostly of weakly bound ones, near 200 K. The 55 free-energy barriers to desorption from metals were 22% off, mostly too high, which passes, but is no better than guessing one value for all (rev-vdW-DF2 was 30% off, mostly too low, and misses). Without Au and Ag r²SCAN+rVV10's error is 32%, which would miss. The 31 on bare oxides and graphite were 18% off, which passes (rev-vdW-DF2 was 29% off, and misses). The 20 prefactors of desorption were 1.5 decades off, mostly too high, which only just passes, but is no better than guessing one value for all. The 16 free-energy barriers to a first reaction on metals were 26% off, mostly too low, which misses (rev-vdW-DF2 was 26% off, mostly too low, and misses). The 14 free-energy barriers to a layer's decomposition on metals were 51% off, mostly too high, which misses, and is no better than guessing one value for all (rev-vdW-DF2 was 50% off, and misses). The worst was four times too high, in a perfect layer that left its fragments no free site, and 3 more layers gave no value. The 10 chances that a precursor reacts at a collision were 4.2 decades off, too high in 8, which misses, and is no better than guessing one value for all (rev-vdW-DF2 was 4.0 decades off, too high in 8, and misses). About half of those references are our estimates from the dose that saturates a face, whereas the calculation is for its best site. The 12 chances that H₂ or CH₄ reacts at a collision with a metal were 1.6 decades off, too high in 12, which passes (rev-vdW-DF2 was 1.0 decades off, too high in 10, and passes). The 43 full layers' densities were 27% off, which misses. On metals the outcome was right for 42 of 43 molecules that react on heating, and 18 of 27 that leave whole, which misses. Another 5 of its slowest cases hadn't ended. No rate was checked for a precursor of Mo, Ru or Hf, on a native oxide, or for any precursor on a layer.", "In r²SCAN+rVV10, 39 bound states moved by 0.02 eV on average (1% of the binding), and by 0.2 eV at most. The tops of 34 fastest reactions moved by 0.11 eV (11% of the barrier): four were lower by 0.1 to 0.5 eV, and three were higher, the worst by 0.8 and 1.2 eV. Once a slower reaction's top fell by 0.5 eV, which made it the fastest. Both searches share their potentials and their rules for sites, so they can miss the same path.", "Outside the rates, energies are electronic ones, extrapolated to no smearing, with no zero-point, thermal or entropy terms and no spin–orbit coupling. They hold for this slab and coverage, and the slab's size wasn't varied for this case.", "The face is one ideal slab, without steps, defects or impurities other than any that its description names, and it carries one such molecule in each cell.", "These are calculated steps on ideal slabs, and no forecast of whether or where a film grows, even where the methods agree. A rule that we built on such steps called 22 of 50 published cases of selective deposition rightly (44%), where always saying “no selectivity” gets 25."], "doubts": ["The fragment is taken as given. By r²SCAN+rVV10 at 250 °C and 10 Pa it forms at 10^0.1 s⁻¹ for each site. That first reaction has doubts of its own.", "Some of these results are doubtful; see the notes after them."], "binding": {"value": {"quantity": "adsorption energy, which is negative where it binds. With its sign turned it's the barrier to desorption, if none lies in the way of adsorption", "eV": {"r²SCAN+rVV10": -0.11, "HSE06-D3(BJ)": -0.12, "optB88-vdW": -0.14, "rev-vdW-DF2": -0.11, "ωB97M-V": -0.13}, "agreement": "The slab's 5 methods with dispersion agree on the sign, and span 0.03 eV, or 27% of r²SCAN+rVV10's value."}, "held_by": "no bond or hydrogen bond, going by distances", "shortest_distances_Å": {"its H to the face's H": 2.36}, "states": {"the surface alone": {"bonded_neighbours_Å": {"H109": "N106 1.01", "Cl147": "Mo144 2.45"}, "bader_charges_e": {"H109": 0.4, "Cl147": -0.61}, "gap_eV": {"r²SCAN+rVV10": 2.56, "HSE06-D3(BJ)": 3.13}, "band_edges_from_the_vacuum_eV": {"r²SCAN+rVV10": {"highest_filled": -7.13, "lowest_empty": -4.57}, "HSE06-D3(BJ)": {"highest_filled": -7.81, "lowest_empty": -4.68}}, "dipole_e_Å": -2.08}, "the free molecule": {"bonded_neighbours_Å": {"H149": "H150 0.74", "H150": "H149 0.74"}, "bader_charges_e": {"H149": 0.0, "H150": 0.0}, "homo_lumo_gap_eV": {"r²SCAN+rVV10": 10.91, "HSE06-D3(BJ)": 11.49}}, "the bound molecule": {"bonded_neighbours_Å": {"H109": "N106 1.01", "Cl147": "Mo144 2.45", "H149": "H150 0.75", "H150": "H149 0.75"}, "bader_charges_e": {"H109": 0.4, "Cl147": -0.61, "H149": -0.02, "H150": 0.02, "sum over the atoms from the gas": 0.0}, "gap_eV": {"r²SCAN+rVV10": 2.53, "HSE06-D3(BJ)": 3.13}, "dipole_e_Å": -2.07}}, "vibrations": {"method": "r²SCAN+rVV10, harmonic, with imaginary wavenumbers written as negative", "moving_atoms": "H2", "zero_point_energy_less_the_reactants_eV": 0.06, "wavenumbers_per_cm": [4354, 381, 222, 199, 137, 52]}, "positions_Å": "N106 -1.08 4.77 16.92; H109 -0.42 4.29 17.52; Mo144 1.74 0.19 18.89; Cl147 3.02 2.21 19.45; H149 0.25 4.73 19.74; H150 0.62 4.08 19.72"}, "reactions": [{"sort": "transfer of its hydrogen to the fragment's Cl", "equation": "MoOCl₃* + H₂ → MoHOCl₂* + HCl", "reacting_bonds": {"where_the_path's_search_began": "at the grafted Mo, with the molecule's hydrogen going straight to the Cl", "bonds_to_form": ["Mo144–H149"], "bonds_to_break": ["H149–H150", "Mo144–Cl147"], "pairs_that_the_search_drew_together": ["H150–Cl147"]}, "outcome": "Two saddles were found on the path.", "values": [{"quantity": "barrier, from the bound molecule to the highest saddle", "eV": {"r²SCAN+rVV10": 0.96, "HSE06-D3(BJ)": 0.99, "optB88-vdW": 0.95, "rev-vdW-DF2": 0.93, "ωB97M-V": 1.16}, "agreement": "The slab's 5 methods with dispersion span 0.23 eV, or 24% of r²SCAN+rVV10's value."}, {"quantity": "energy of the highest saddle, from the reactants apart", "eV": {"r²SCAN+rVV10": 0.86, "HSE06-D3(BJ)": 0.87, "optB88-vdW": 0.81, "rev-vdW-DF2": 0.82, "ωB97M-V": 1.04}, "agreement": "The slab's 5 methods with dispersion agree on the sign, and span 0.23 eV, or 27% of r²SCAN+rVV10's value."}, {"quantity": "reaction energy with all the products on the surface, from the reactants apart", "eV": {"r²SCAN+rVV10": 0.44, "HSE06-D3(BJ)": 0.31, "optB88-vdW": 0.47, "rev-vdW-DF2": 0.45, "ωB97M-V": 0.42}, "agreement": "The slab's 5 methods with dispersion agree on the sign, and span 0.16 eV, or 36% of r²SCAN+rVV10's value."}, {"quantity": "reaction energy with the by-product in the gas, from the reactants apart", "eV": {"r²SCAN+rVV10": 0.88, "HSE06-D3(BJ)": 0.71, "optB88-vdW": 0.93, "rev-vdW-DF2": 0.86, "ωB97M-V": 0.68}, "agreement": "The slab's 5 methods with dispersion agree on the sign, and span 0.25 eV, or 28% of r²SCAN+rVV10's value."}, {"quantity": "desorption energy of the by-product, which includes the surface's relaxation afterwards, with no barrier searched for", "eV": {"r²SCAN+rVV10": 0.44, "HSE06-D3(BJ)": 0.4, "optB88-vdW": 0.47, "rev-vdW-DF2": 0.41, "ωB97M-V": 0.27}, "agreement": "The slab's 5 methods with dispersion agree on the sign, and span 0.20 eV, or 45% of r²SCAN+rVV10's value."}], "notes": ["Where two minima follow each other on the path, the saddle between them wasn't located. They can differ in conformation or in bonding."], "states": [{"state": "the path's start", "is": "a minimum", "energy_eV": -0.11, "lengths_Å": {"Mo144–H149": 4.84, "H149–H150": 0.75, "Mo144–Cl147": 2.45, "H150–Cl147": 3.05}, "bonded_neighbours_Å": {"Mo144": "O145 1.71, N113 1.76, Cl146 2.35, Cl148 2.39, Cl147 2.45", "Cl147": "Mo144 2.45", "H149": "H150 0.75", "H150": "H149 0.75"}, "bader_charges_e": {"Mo144": 2.34, "Cl147": -0.61, "H149": -0.02, "H150": 0.02, "sum over the atoms from the gas": 0.0}, "gap_eV": {"r²SCAN+rVV10": 2.53, "HSE06-D3(BJ)": 3.13}, "dipole_e_Å": -2.07}, {"state": "saddle 1", "is": "a saddle", "energy_eV": 0.72, "lengths_Å": {"Mo144–H149": 5.36, "H149–H150": 0.75, "Mo144–Cl147": 4.41, "H150–Cl147": 2.83}, "angles_deg": {"H150–H149–Mo144": 54, "Cl147–Mo144–H149": 42}, "imaginary_wavenumber_per_cm": 142, "bonded_neighbours_Å": {"Mo144": "O145 1.69, N113 1.75, Cl148 2.26, Cl146 2.26", "Cl147": "none", "H149": "H150 0.75", "H150": "H149 0.75"}, "bader_charges_e": {"Mo144": 2.28, "Cl147": -0.79, "H149": -0.06, "H150": 0.05}, "gap_eV": {"r²SCAN+rVV10": 1.25, "HSE06-D3(BJ)": 2.08}, "dipole_e_Å": -2.06}, {"state": "intermediate 1", "is": "a minimum", "energy_eV": 0.63, "lengths_Å": {"Mo144–H149": 4.37, "H149–H150": 0.75, "Mo144–Cl147": 4.41, "H150–Cl147": 2.84}}, {"state": "intermediate 2", "is": "a minimum", "energy_eV": 0.42, "lengths_Å": {"Mo144–H149": 4.93, "H149–H150": 0.75, "Mo144–Cl147": 4.69, "H150–Cl147": 2.84}}, {"state": "saddle 2", "is": "a saddle", "energy_eV": 0.86, "lengths_Å": {"Mo144–H149": 2.29, "H149–H150": 0.78, "Mo144–Cl147": 4.66, "H150–Cl147": 2.06}, "angles_deg": {"H150–H149–Mo144": 127, "Cl147–Mo144–H149": 28}, "imaginary_wavenumber_per_cm": 139, "bonded_neighbours_Å": {"Mo144": "O145 1.71, N113 1.74, Cl146 2.27, Cl148 2.31", "Cl147": "none", "H149": "H150 0.78", "H150": "H149 0.78"}, "bader_charges_e": {"Mo144": 2.29, "Cl147": -0.69, "H149": -0.18, "H150": 0.16}, "gap_eV": {"r²SCAN+rVV10": 1.79, "HSE06-D3(BJ)": 2.55}, "dipole_e_Å": -2.03}, {"state": "the path's end", "is": "a minimum", "energy_eV": 0.44, "lengths_Å": {"Mo144–H149": 1.73, "H149–H150": 1.29, "Mo144–Cl147": 4.3, "H150–Cl147": 1.35}, "bonded_neighbours_Å": {"Mo144": "O145 1.72, H149 1.73, N113 1.75, Cl146 2.35, Cl148 2.42", "Cl147": "H150 1.35", "H149": "Mo144 1.73", "H150": "Cl147 1.35"}, "bader_charges_e": {"Mo144": 2.24, "Cl147": -0.4, "H149": -0.33, "H150": 0.33}, "gap_eV": {"r²SCAN+rVV10": 2.64, "HSE06-D3(BJ)": 3.2}, "dipole_e_Å": -2.07}, {"state": "the surface after the step", "is": "a minimum", "lengths_Å": {"Mo144–H149": 1.7}, "bonded_neighbours_Å": {"Mo144": "H149 1.70, O145 1.72, N113 1.76, Cl146 2.36, Cl148 2.47", "H149": "Mo144 1.70"}, "bader_charges_e": {"Mo144": 2.22, "H149": -0.3}, "gap_eV": {"r²SCAN+rVV10": 2.58, "HSE06-D3(BJ)": 3.08}, "band_edges_from_the_vacuum_eV": {"r²SCAN+rVV10": {"highest_filled": -7.02, "lowest_empty": -4.45}, "HSE06-D3(BJ)": {"highest_filled": -7.63, "lowest_empty": -4.56}}, "dipole_e_Å": -2.02}, {"state": "the leaving gas", "is": "a molecule of HCl", "lengths_Å": {"H150–Cl147": 1.28}, "bonded_neighbours_Å": {"Cl147": "H150 1.28", "H150": "Cl147 1.28"}, "bader_charges_e": {"Cl147": -0.29, "H150": 0.29}, "homo_lumo_gap_eV": {"r²SCAN+rVV10": 7.77, "HSE06-D3(BJ)": 8.29}}], "vibrations_at_its_top": {"method": "r²SCAN+rVV10, harmonic, with imaginary wavenumbers written as negative", "moving_atoms": "H3Cl3Mo", "zero_point_energy_less_the_reactants_eV": 0.11, "wavenumbers_per_cm": [3685, 2993, 1302, 977, 830, 725, 603, 507, 436, 412, 390, 283, 252, 158, 149, 136, 122, 110, 75, 58, -136]}, "positions_Å": {"saddle 2": "N113 1.80 0.05 17.11; Mo144 1.61 0.05 18.85; O145 -0.04 -0.27 19.18; Cl146 2.65 -1.80 19.67; Cl147 1.11 4.64 19.43; Cl148 3.08 1.57 19.78; H149 0.34 1.91 19.26; H150 0.60 2.64 19.37", "the surface after the step": "N113 1.79 0.14 17.03; Mo144 1.59 0.19 18.78; O145 0.04 -0.44 19.16; Cl146 3.01 -1.37 19.84; Cl148 3.20 1.85 19.63; H149 0.86 1.71 18.91"}}, {"sort": "transfer of its hydrogen to the fragment's O", "equation": "MoOCl₃* + H₂ → MoHCl₃(OH)*", "reacting_bonds": {"where_the_path's_search_began": "at the grafted Mo, with the molecule's hydrogen going straight to the O", "bonds_to_form": ["H150–O145", "Mo144–H149"], "bonds_to_break": ["H149–H150"]}, "outcome": "One saddle was found on the path.", "values": [{"quantity": "barrier, from the bound molecule to the highest saddle", "eV": {"r²SCAN+rVV10": 2.02, "HSE06-D3(BJ)": 2.17, "optB88-vdW": 2.07, "rev-vdW-DF2": 1.99, "ωB97M-V": 2.28}, "agreement": "The slab's 5 methods with dispersion span 0.29 eV, or 14% of r²SCAN+rVV10's value."}, {"quantity": "energy of the highest saddle, from the reactants apart", "eV": {"r²SCAN+rVV10": 1.92, "HSE06-D3(BJ)": 2.04, "optB88-vdW": 1.94, "rev-vdW-DF2": 1.88, "ωB97M-V": 2.15}, "agreement": "The slab's 5 methods with dispersion agree on the sign, and span 0.27 eV, or 14% of r²SCAN+rVV10's value."}, {"quantity": "reaction energy with all the products on the surface, from the reactants apart", "eV": {"r²SCAN+rVV10": 0.54, "HSE06-D3(BJ)": 0.33, "optB88-vdW": 0.67, "rev-vdW-DF2": 0.62, "ωB97M-V": 0.33}, "agreement": "The slab's 5 methods with dispersion agree on the sign, and span 0.34 eV, or 63% of r²SCAN+rVV10's value."}], "notes": ["HSE06-D3(BJ)'s values are less sure, since the program warned of the saddle (dispersion reference change)."], "states": [{"state": "the saddle", "is": "a saddle", "energy_eV": 1.92, "lengths_Å": {"H150–O145": 1.12, "Mo144–H149": 1.94, "H149–H150": 1.2}, "angles_deg": {"H149–H150–O145": 138, "H150–H149–Mo144": 74}, "imaginary_wavenumber_per_cm": 1302, "bonded_neighbours_Å": {"Mo144": "N113 1.79, O145 1.87, H149 1.94, H150 1.98, Cl148 2.36, Cl147 2.37, Cl146 2.40", "O145": "H150 1.12, Mo144 1.87", "H149": "Mo144 1.94", "H150": "O145 1.12, Mo144 1.98"}, "bader_charges_e": {"Mo144": 2.33, "O145": -1.02, "H149": -0.43, "H150": 0.5, "sum over the atoms from the gas": 0.07}, "gap_eV": {"r²SCAN+rVV10": 1.32, "HSE06-D3(BJ)": 2.26}, "dipole_e_Å": -2.14}, {"state": "the path's end", "is": "a minimum", "energy_eV": 0.54, "lengths_Å": {"H150–O145": 0.97, "Mo144–H149": 1.63, "H149–H150": 2.83}, "bonded_neighbours_Å": {"Mo144": "H149 1.63, N113 1.73, O145 2.04, Cl148 2.39, Cl147 2.42, Cl146 2.47", "O145": "H150 0.97, Mo144 2.04", "H149": "Mo144 1.63", "H150": "O145 0.97"}, "bader_charges_e": {"Mo144": 2.09, "O145": -1.15, "H149": -0.11, "H150": 0.57, "sum over the atoms from the gas": 0.46}, "gap_eV": {"r²SCAN+rVV10": 2.42, "HSE06-D3(BJ)": 2.96}, "dipole_e_Å": -2.1}]}], "rates": {"about": "Rates are by transition-state theory, from each named method's energies on r²SCAN+rVV10's structures, with a value for each temperature. The spread is the range of the methods' logarithms. rev-vdW-DF2 and optB88-vdW are close kin, so their agreement shows little. Gases are ideal, with their translation, rigid rotation, symmetry number and spin. Calculated vibrations are r²SCAN+rVV10's harmonic ones, of the whole molecule and of the surface's light atoms that it engages. A small imaginary one counts as real, and any under 50 cm⁻¹ is raised to that. Estimated vibrations come from a rule of ours, which turns a gas's rigid motions into soft vibrations and is fitted to calculated ones, so their prefactors are only typical ones. On 919 calculated states, most of them outside that fit, it misses the free energy's thermal part by 12% on average (about 13-fold in a rate at 280 °C), and by far more with bulky ligands, so it's shifted to match a like calculated state where there is one. Where H₂ meets a precursor's fragment, the estimate for a top or an added product is instead the median of the like calculated ones, which misses those by 7% on average. Every site is taken to cover 0.2 nm², to match the calculated one, to ignore its neighbours and to trap each molecule that strikes it while it's empty. Desorption follows from that by detailed balance. “At once” marks a constant over kT/h, about 10¹³ s⁻¹, where this theory fails and no spread is given. A reaction's rate is how fast an unreacted site is converted for good, if that were its only reaction. A product can fall back until its by-product leaves, or until a further step uses it up, which is assumed to take a second. Only the time that a site spends unreacted is counted, so a rate can exceed that step's. The rate includes the wait for a molecule, so it can't exceed the collisions, and methods that all reach that limit may still differ on the barrier. Tunnelling, other conformers and a weakly bound molecule's free gliding are left out, so the spread isn't the whole error. These are single steps on an ideal face, and not rates of growth.", "celsius": [150, 250, 350, 450], "gas_pressure_Pa": 10, "log10_collisions_with_a_site_per_second": [5.3, 5.2, 5.2, 5.1], "the_whole_molecule": {"vibrations": "calculated", "entropy_of_adsorption_J_per_mol_K_at_250_C_and_1_bar": -71, "desorption": {"log10_prefactor_per_second_at_250_C": 12.7, "arrhenius_activation_energy_eV_at_250_C": {"r²SCAN+rVV10": 0.01, "rev-vdW-DF2": 0.02, "optB88-vdW": 0.05, "HSE06-D3(BJ)": 0.03, "ωB97M-V": 0.03}, "log10_rate_constant_per_second": {"r²SCAN+rVV10": [12.5, 12.6, 12.6, 12.6], "rev-vdW-DF2": [12.5, 12.5, 12.6, 12.6], "optB88-vdW": [12.2, 12.3, 12.3, 12.4], "HSE06-D3(BJ)": [12.3, 12.4, 12.5, 12.5], "ωB97M-V": [12.3, 12.4, 12.4, 12.5], "spread": [0.3, 0.3, 0.3, 0.2]}}, "log10_share_of_sites_taken_if_it_did_not_react": {"r²SCAN+rVV10": [-7.3, -7.4, -7.4, -7.4], "rev-vdW-DF2": [-7.2, -7.3, -7.4, -7.4], "optB88-vdW": [-6.9, -7.1, -7.2, -7.2], "HSE06-D3(BJ)": [-7.1, -7.2, -7.3, -7.3], "ωB97M-V": [-7.1, -7.2, -7.3, -7.3], "spread": [0.4, 0.3, 0.2, 0.2]}}, "reactions": [{"equation": "MoOCl₃* + H₂ → MoHOCl₂* + HCl", "vibrations": "calculated", "over_its_transition_state_from_the_bound_molecule": {"log10_prefactor_per_second_at_250_C": 10.7, "arrhenius_activation_energy_eV_at_250_C": {"r²SCAN+rVV10": 0.96, "rev-vdW-DF2": 0.92, "optB88-vdW": 0.94, "HSE06-D3(BJ)": 0.99, "ωB97M-V": 1.15}, "log10_rate_constant_per_second": {"r²SCAN+rVV10": [-0.6, 1.5, 3.0, 4.1], "rev-vdW-DF2": [-0.2, 1.9, 3.3, 4.3], "optB88-vdW": [-0.4, 1.7, 3.2, 4.2], "HSE06-D3(BJ)": [-1.0, 1.3, 2.8, 3.9], "ωB97M-V": [-3.0, -0.4, 1.4, 2.7], "spread": [2.8, 2.3, 1.9, 1.6]}}, "log10_reverse_rate_constant_per_second": {"r²SCAN+rVV10": [7.5, 8.4, 9.1, 9.6], "rev-vdW-DF2": [8.0, 8.9, 9.5, 9.9], "optB88-vdW": [8.4, 9.2, 9.7, 10.2], "HSE06-D3(BJ)": [5.8, 7.1, 8.0, 8.6], "ωB97M-V": [5.0, 6.5, 7.5, 8.2], "spread": [3.4, 2.7, 2.2, 2.0]}, "desorption_of_its_by_product": {"log10_prefactor_per_second_at_250_C": 15.1, "arrhenius_activation_energy_eV_at_250_C": {"r²SCAN+rVV10": 0.4, "rev-vdW-DF2": 0.36, "optB88-vdW": 0.42, "HSE06-D3(BJ)": 0.35, "ωB97M-V": 0.22}, "log10_rate_constant_per_second": {"r²SCAN+rVV10": [10.4, 11.3, 11.9, 12.3], "rev-vdW-DF2": [10.8, 11.6, 12.2, 12.6], "optB88-vdW": [10.1, 11.1, 11.7, 12.1], "HSE06-D3(BJ)": [10.9, 11.7, 12.3, 12.6], "ωB97M-V": [12.4, 13.0, "at once", "at once"], "spread": [2.3, 1.9, null, null]}}, "log10_chance_that_a_colliding_molecule_reacts_before_it_leaves": {"r²SCAN+rVV10": [-13.2, -11.0, -9.6, -8.5], "rev-vdW-DF2": [-12.7, -10.7, -9.3, -8.3], "optB88-vdW": [-12.6, -10.6, -9.2, -8.2], "HSE06-D3(BJ)": [-13.3, -11.2, -9.7, -8.6], "ωB97M-V": [-15.3, -12.8, -11.0, -9.8], "spread": [2.7, 2.2, 1.8, 1.6]}, "log10_rate_per_site_per_second_if_it_were_the_only_reaction": {"r²SCAN+rVV10": [-7.9, -5.8, -4.4, -3.4], "rev-vdW-DF2": [-7.5, -5.5, -4.1, -3.1], "optB88-vdW": [-7.3, -5.4, -4.0, -3.0], "HSE06-D3(BJ)": [-8.1, -6.0, -4.5, -3.5], "ωB97M-V": [-10.1, -7.6, -5.9, -4.6], "spread": [2.8, 2.2, 1.9, 1.6]}}, {"equation": "MoOCl₃* + H₂ → MoHCl₃(OH)*", "note": "By r²SCAN+rVV10 at 250 °C its product mostly falls back, so its rate rests on the assumed further step, and would be higher if that is quicker.", "vibrations": "calculated and estimated", "over_its_transition_state_from_the_bound_molecule": {"log10_prefactor_per_second_at_250_C": 10.3, "log10_rate_constant_per_second": {"r²SCAN+rVV10": [-13.5, -9.0, -5.9, -3.6], "rev-vdW-DF2": [-13.1, -8.6, -5.6, -3.4], "optB88-vdW": [-14.1, -9.4, -6.3, -4.0], "HSE06-D3(BJ)": [-15.2, -10.3, -7.0, -4.6], "ωB97M-V": [-16.5, -11.4, -7.9, -5.4], "spread": [3.4, 2.8, 2.3, 2.0]}}, "log10_rate_per_site_per_second_if_it_were_the_only_reaction": {"r²SCAN+rVV10": [-20.8, -17.3, -16.1, -15.4], "rev-vdW-DF2": [-20.4, -17.9, -16.7, -15.9], "optB88-vdW": [-21.1, -18.4, -17.2, -16.3], "HSE06-D3(BJ)": [-22.3, -17.6, -14.7, -13.9], "ωB97M-V": [-23.6, -18.6, -15.3, -13.9], "spread": [3.2, 1.3, 2.5, 2.4]}}]}, "notes_on_the_results": {"doubts": ["The slab is undoped, so the field of the crystal's spontaneous polarisation isn't screened by carriers. Its lowest empty level lies at its back, which narrows its gap and can take an adsorbate's electron.", "D3's coefficients for Mo switch near these structures, by a step of about 0.11 eV for each such atom, so HSE06-D3(BJ)'s values are less sure."]}, "run_times": ["r²SCAN+rVV10 relaxation, with the learned potential PET-MAD choosing the steps, 8 runs (148 to 150 atoms): 35 to 168 s each on 16 vCPUs (AMD EPYC, Intel Xeon).", "r²SCAN+rVV10 single point, with a search for lower electronic states, 17 runs (148 to 150 atoms): 56 to 145 s each on 16 vCPUs (AMD EPYC, Intel Xeon).", "r²SCAN+rVV10 relaxation of a molecule in the DFT code, with the learned potential PET-MAD choosing the steps, 2 runs (2 atoms): 10 to 13 s each on 8 vCPUs (AMD EPYC).", "r²SCAN+rVV10 single point of a molecule in the DFT code, with a search for lower electronic states, 2 runs (2 atoms): 18 to 30 s each on 8 vCPUs (AMD EPYC, Intel Xeon).", "search for the step's paths with the learned potential PET-MAD and D3(BJ), 2 runs (150 atoms): 1,548 to 3,559 s each on 16 vCPUs (AMD EPYC).", "first guesses at the step's saddles with the learned potential PET-MAD and D3(BJ), 2 runs (150 atoms): 482 to 483 s each on 16 vCPUs (AMD EPYC).", "searches for saddles and their ends with a learned potential, and not DFT, 6 runs (150 atoms): 17 to 346 s each on one shared H100.", "turning groups about their bonds, with no energies, 2 runs: 3 s each on 4 vCPUs (Intel Xeon).", "checks of the proposed structures with the learned potential PET-MAD and D3(BJ), 2 runs (150 atoms): 178 to 193 s each on 8 vCPUs (Intel Xeon).", "r²SCAN+rVV10 search for saddles and their ends in the DFT code, with the learned potential PET-MAD choosing the steps, 2 runs (150 atoms): 683 to 1,162 s each on 32 vCPUs (AMD EPYC).", "anneals by molecular dynamics, and relaxations with a learned potential, and not DFT, 2 runs (148 to 150 atoms): 58 s each on one shared H100.", "rev-vdW-DF2 single point of a molecule in the DFT code, with a search for lower electronic states, 2 runs (2 atoms): 10 to 24 s each on 8 vCPUs (AMD EPYC, Intel Xeon).", "optB88-vdW single point of a molecule in the DFT code, with a search for lower electronic states, 2 runs (2 atoms): 10 to 23 s each on 8 vCPUs (AMD EPYC, Intel Xeon).", "HSE06-D3(BJ) single point of a molecule in the DFT code, with a search for lower electronic states, 2 runs (2 atoms): 9 to 19 s each on 8 vCPUs (AMD EPYC, Intel Xeon).", "ωB97M-V single point of a molecule in the DFT code, with a search for lower electronic states, 2 runs (2 atoms): 25 to 32 s each on 8 vCPUs (AMD EPYC).", "rev-vdW-DF2 single point, with a search for lower electronic states (148 atoms): 72 s on 16 vCPUs (Intel Xeon).", "optB88-vdW single point, with a search for lower electronic states (148 atoms): 45 s on 16 vCPUs (AMD EPYC).", "HSE06-D3(BJ) single point, with a search for lower electronic states (148 atoms): 130 s on 16 vCPUs (AMD EPYC).", "ωB97M-V single point, with a search for lower electronic states (148 atoms): 367 s on 16 vCPUs (AMD EPYC).", "rev-vdW-DF2 single points on 5 structures in the DFT code, with a search for lower electronic states (150 atoms): 165 s on 16 vCPUs (AMD EPYC).", "optB88-vdW single points on 5 structures in the DFT code, with a search for lower electronic states (150 atoms): 186 s on 16 vCPUs (AMD EPYC).", "HSE06-D3(BJ) single points on 5 structures in the DFT code, with a search for lower electronic states (150 atoms): 874 s on 16 vCPUs (Intel Xeon).", "ωB97M-V single points on 5 structures in the DFT code, with a search for lower electronic states (150 atoms): 2,935 s on 16 vCPUs (Intel Xeon).", "rev-vdW-DF2 single points on 3 structures in the DFT code, with a search for lower electronic states (150 atoms): 104 s on 16 vCPUs (AMD EPYC).", "optB88-vdW single points on 3 structures in the DFT code, with a search for lower electronic states (150 atoms): 118 s on 16 vCPUs (AMD EPYC).", "HSE06-D3(BJ) single points on 3 structures in the DFT code, with a search for lower electronic states (150 atoms): 356 s on 16 vCPUs (AMD EPYC).", "ωB97M-V single points on 3 structures in the DFT code, with a search for lower electronic states (150 atoms): 4,113 s on 16 vCPUs (Intel Xeon).", "r²SCAN+rVV10 force constants by finite differences in the DFT code, 6 runs (148 to 150 atoms): 48 to 404 s each on 16 vCPUs (AMD EPYC, Intel Xeon).", "r²SCAN+rVV10 force constants by finite differences in the DFT code, 2 runs (2 atoms): 25 to 38 s each on 8 vCPUs (AMD EPYC, Intel Xeon)."]}